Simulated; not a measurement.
{"subject": "cubic ZnS with In on 3.12% of the Zn sites (8.0×10²⁰ cm⁻³)", "series": ["Dopants on 3.12% of the Zn sites of cubic ZnS (8.0×10²⁰ cm⁻³)", "In on Zn in cubic ZnS"], "host": {"name": "cubic ZnS", "space_group": "F-43m", "conventional_vectors_ang": {"a": [5.39, 0.0, 0.0], "b": [0.0, 5.39, 0.0], "c": [0.0, 0.0, 5.39]}, "about": "Its lattice was relaxed beforehand in our DFT code, with r²SCAN.", "conduction_edge_at": "Γ", "valence_edge_at": "Γ"}, "cell": {"about": "One neutral dopant in a periodic cell with the undoped lattice, so the dopants form an ordered array, all of them substitutional, with no pairs, clusters or compensating defects. It doesn't show whether so much can be dissolved, or how much of it would be active in a real sample. In particular, one neutral dopant can't form a negative DX centre by taking another's electron.", "formula": "Zn31S32In", "nearest_dopants_apart_ang": 10.8, "vectors_ang": [[10.78, 0.0, 0.0], [0.0, 10.78, 0.0], [0.0, 0.0, 10.78]]}, "structure": {"method": "r²SCAN in VASP 6.6.1 (our patched build), on a k-mesh of 3×3×3, through Γ, with our own optimiser. PBEsol first relaxed 6 starts with no symmetry in a cell of 64 atoms: the dopant on its site, with its neighbours moved out or in, with a bond broken in either of two ways, and shaken. r²SCAN then relaxed the lowest few there, each with the symmetry that it nearly had, and the best once more with no symmetry and a bond stretched. A form with less symmetry is taken only if it's lower by about 0.03 eV. In r²SCAN, a dopant whose valence differs from the replaced atom's began with a moment, and unless one is given lost it, or was lower without it. A hybrid's own relaxation, which wasn't run, might trap a carrier that this leaves free.", "site": "Zn site, beside 4 S", "point_group": "-43m", "keeps_the_site's_symmetry": true, "dopant's_move_ang": 0.0, "bonds_ang": ["S 2.598", "S 2.598", "S 2.598", "S 2.598"], "moment_bohr_magnetons": 0.93, "the_replaced_atom's_bonds_ang": ["S 2.334", "S 2.334", "S 2.334", "S 2.334"], "atoms_near_the_dopant_ang": ["In 0.000 0.000 0.000", "S -1.500 -1.500 1.500", "S -1.500 1.500 -1.500", "S 1.500 -1.500 -1.500", "S 1.500 1.500 1.500", "Zn -0.006 2.743 2.743", "Zn 0.006 2.743 -2.743", "Zn 0.006 -2.743 2.743", "Zn -0.006 -2.743 -2.743", "Zn 2.743 -0.006 2.743", "Zn 2.743 0.006 -2.743", "Zn 2.743 2.743 -0.006", "Zn 2.743 -2.743 0.006", "Zn -2.743 0.006 2.743", "Zn -2.743 -0.006 -2.743", "Zn -2.743 2.743 0.006", "Zn -2.743 -2.743 -0.006"]}, "lattice_strain": {"method": "r²SCAN in VASP 6.6.1 (our patched build): the doped cell's stress, less the undoped cell's and corrected for the plane waves' cutoff and the forces left on its atoms, over the host's stiffness. This is the strain that would free the cell, to first order, averaged over the dopant's orientations. It includes the free carriers' own effect. The bands below are at the undoped lattice, and the gap's further change is the undoped host's under this strain, in r²SCAN.", "known_error": "Against measured lattices, for 17 dopants in Si, Ge, diamond, GaAs, GaSb and two oxides, the median error in the strain over the dopants' density was 0.25 Å³, or 9%, with every sign right, which passed our check. In those oxides, Nb's in SrTiO₃ was 1% too large, and Sn's in In₂O₃ 37% too small. It has no layered host.", "mean_linear_strain_percent": 0.494, "linear_strain_over_the_dopants'_density_ang3": 6.19, "gap's_further_change_eV": -0.069}, "bands": {"method": "Each method is a self-consistent run in VASP 6.6.1 (our patched build) on the structure above, with a Gaussian smearing of 0.08 eV and no spin–orbit coupling. Our own script unfolds its orbitals by projecting them on the host's Bloch states. A doped cell's band edge is where most of the weight of the host's edge state has gone, so the dopant's own states may lie in the gap beyond it. Where the dopant splits degenerate states, an edge or valley is the mean of those that fold onto one k-point of the cell. Changes are from the same cell with no dopant, and an edge's own shift is against the mean potential at the cores of the host's atoms beyond the dopant's neighbours. A share on an atom is that of the weight within all the atoms' spheres. Carriers count as free where over half of their orbital (or 35%, if that gives a whole number of them) lies on the host's few states nearest the edge, or nearly all on its nearest dozen, and the edge itself holds some. Two filled orbitals that share one such state evenly count as one. The plane waves reach 430 eV, with the PAW files In_d_GW, S_GW and Zn_GW. Levels are from the doped cell's valence edge, and their ranges are over the k-points that were run. The dopant's own are the states with over a quarter of their weight on it, within the energies that were looked at. For these levels, an edge that isn't well defined is taken as the undoped cell's, aligned by the potential at the cores, or, in a cell with no free carriers or partly filled band, as its lowest empty level, if that is higher.", "known_error": "Which of a dopant's carriers are bound, and its own levels, weren't checked against measurements, and one dopant in a cell can't be a mixture of charge states. Mo on 6.25% of In₂O₃'s In sites has no free electrons here in HSE06, though measured Mo-doped films have 2 to 5×10²⁰ cm⁻³. In our tests on F in ZnO and Al in Si, a cutoff of 620 eV with finer grids moved the meta-GGAs' change of gap, Fermi level and mass by at most 1%. For Al in 54 atoms of Si, a finer k-mesh moved HSE06's by 3%, 1% and under 1%. The array's shape matters. For 147 dopants in two shapes of cell, scaled to one concentration, r²SCAN's change of gap differed by a median of 0.012 eV (28% of it), and for one in ten by over 0.04 eV, or more than its own size.", "r²SCAN, a meta-GGA": {"k_mesh": "6×6×6, shifted off Γ", "spin": "It was started with a moment, and the array's moments are all parallel. An edge's level is the two spins' mean.", "outcome": "The dopant mixes so strongly with the host's conduction band that its electrons are neither clearly free nor clearly bound, so they are given no number, Fermi level or mass.", "moment_bohr_magnetons": {"cell": 0.94, "in_the_dopant's_sphere": 0.31, "in_its_neighbours'": 0.37}, "undoped_gap_eV": 2.704, "conduction_edge": {"note": "It isn't well defined, since the dopant spreads its weight over levels that lie well apart.", "split_in_the_majority_spin_between": [{"shift_eV": -0.439, "weight_percent": 54}, {"shift_eV": 0.296, "weight_percent": 44}]}, "valence_edge": {"shift_eV": 0.002, "weight_kept_percent": 98, "on_the_dopant_percent": 0.4, "minority_spin_over_majority_eV": 0.015}, "gap_between_the_cell's_filled_and_empty_bands_at_the_k_points_run_eV": -0.083, "conduction_band_at_the_level_that_one_electron_for_each_dopant_would_reach": {"slope_over_the_undoped_band's": 0.94, "at_each_pair_of_k_points": [0.97, 0.94, 0.94, 0.94], "with_only_the_seven_nearest_put_down_to_the_array": 0.92, "with_the_array's_own_slowing": 0.84, "weight_kept_percent": 78, "on_the_dopant_percent": 3.0, "mostly_in_its_shell": "s", "on_the_replaced_atom_when_undoped_percent": 1.4}, "impurity_bands_in_the_gap": [{"spin": "majority", "mean_eV": 2.57, "range_eV": [2.26, 2.63], "filled_percent": 97, "on_the_dopant_percent": 44, "on_its_neighbours_percent": 43, "can_hold_electrons": 1}], "dopant's_own_levels": [{"shell": "s", "lies": "in the gap", "spin": "majority", "mean_eV": 2.57, "range_eV": [2.34, 2.63], "filled_percent": 97, "on_the_dopant_percent": 44}, {"shell": "s", "lies": "in the conduction band", "spin": "minority", "mean_eV": 3.08, "range_eV": [2.88, 3.26], "filled_percent": 0, "on_the_dopant_percent": 43}], "energies_looked_at_eV": [-1.2, 4.8], "notes": ["The cell's own gap is negative, as its filled and empty bands overlap."]}, "TASK, a meta-GGA made for band gaps": {"k_mesh": "6×6×6, shifted off Γ", "spin": "It was started with a moment, and the array's moments are all parallel. An edge's level is the two spins' mean.", "outcome": "It gives no free carriers.", "moment_bohr_magnetons": {"cell": 1.0, "in_the_dopant's_sphere": 0.21, "in_its_neighbours'": 0.36}, "undoped_gap_eV": 3.821, "conduction_edge": {"note": "It isn't well defined, since the dopant spreads its weight over levels that lie well apart.", "split_in_the_minority_spin_between": [{"shift_eV": -0.326, "weight_percent": 55}, {"shift_eV": 0.221, "weight_percent": 43}]}, "valence_edge": {"shift_eV": 0.003, "weight_kept_percent": 98, "on_the_dopant_percent": 0.4, "minority_spin_over_majority_eV": 0.016}, "gap_between_the_cell's_filled_and_empty_bands_at_the_k_points_run_eV": 0.644, "conduction_band_at_the_level_that_one_electron_for_each_dopant_would_reach": {"slope_over_the_undoped_band's": 0.98, "at_each_pair_of_k_points": [1.0, 0.97, 0.97, 0.97], "with_only_the_seven_nearest_put_down_to_the_array": 0.97, "with_the_array's_own_slowing": 0.91, "weight_kept_percent": 84, "on_the_dopant_percent": 0.9, "mostly_in_its_shell": "s", "on_the_replaced_atom_when_undoped_percent": 1.4}, "impurity_bands_in_the_gap": [{"spin": "majority", "mean_eV": 2.81, "range_eV": [2.66, 2.85], "filled_percent": 100, "on_the_dopant_percent": 37, "on_its_neighbours_percent": 53, "can_hold_electrons": 1}, {"spin": "minority", "mean_eV": 3.77, "range_eV": [3.49, 3.82], "filled_percent": 0, "on_the_dopant_percent": 48, "on_its_neighbours_percent": 40, "can_hold_electrons": 1}], "dopant's_own_levels": [{"shell": "s", "lies": "in the gap", "spin": "majority", "mean_eV": 2.81, "range_eV": [2.7, 2.85], "filled_percent": 100, "on_the_dopant_percent": 37}, {"shell": "s", "lies": "in the gap", "spin": "minority", "mean_eV": 3.77, "range_eV": [3.56, 3.82], "filled_percent": 0, "on_the_dopant_percent": 48}], "energies_looked_at_eV": [-1.2, 5.6]}, "LAK, a meta-GGA made for gaps and bonding": {"k_mesh": "6×6×6, shifted off Γ", "spin": "It was started with a moment, and the array's moments are all parallel. An edge's level is the two spins' mean.", "outcome": "It gives no free carriers.", "moment_bohr_magnetons": {"cell": 1.0, "in_the_dopant's_sphere": 0.3, "in_its_neighbours'": 0.4}, "undoped_gap_eV": 3.193, "conduction_edge": {"note": "It isn't well defined, since the dopant spreads its weight over levels that lie well apart.", "split_in_the_majority_spin_between": [{"shift_eV": -0.715, "weight_percent": 36}, {"shift_eV": 0.212, "weight_percent": 63}]}, "valence_edge": {"shift_eV": 0.005, "weight_kept_percent": 98, "on_the_dopant_percent": 0.4, "minority_spin_over_majority_eV": 0.015}, "gap_between_the_cell's_filled_and_empty_bands_at_the_k_points_run_eV": 0.31, "conduction_band_at_the_level_that_one_electron_for_each_dopant_would_reach": {"slope_over_the_undoped_band's": 0.94, "at_each_pair_of_k_points": [0.97, 0.94, 0.94, 0.94], "with_only_the_seven_nearest_put_down_to_the_array": 0.92, "with_the_array's_own_slowing": 0.85, "weight_kept_percent": 79, "on_the_dopant_percent": 2.5, "mostly_in_its_shell": "s", "on_the_replaced_atom_when_undoped_percent": 1.4}, "impurity_bands_in_the_gap": [{"spin": "majority", "mean_eV": 2.68, "range_eV": [2.47, 2.72], "filled_percent": 100, "on_the_dopant_percent": 43, "on_its_neighbours_percent": 46, "can_hold_electrons": 1}], "dopant's_own_levels": [{"shell": "s", "lies": "in the gap", "spin": "majority", "mean_eV": 2.68, "range_eV": [2.53, 2.72], "filled_percent": 100, "on_the_dopant_percent": 43}, {"shell": "s", "lies": "in the conduction band", "spin": "minority", "mean_eV": 3.51, "range_eV": [3.33, 3.7], "filled_percent": 0, "on_the_dopant_percent": 44}], "energies_looked_at_eV": [-1.1, 5.2]}, "no_result": {"HSE06": "It wasn't run in this cell."}, "agreement": "The methods that give one agree on the number of free carriers."}, "run_times": ["PBEsol relaxation of a doped cell in VASP, 6 runs (64 atoms): 332 to 771 s each on 8 vCPUs (AMD EPYC, Intel Xeon).", "r²SCAN relaxation of a doped cell in VASP, 2 runs (64 atoms): 1,300 to 9,231 s each on 32 vCPUs (AMD EPYC, Intel Xeon).", "r²SCAN stress of the doped cell in VASP (64 atoms): 1,562 s on 32 vCPUs (AMD EPYC).", "r²SCAN stress of the undoped cell in VASP (64 atoms): 1,109 s on 32 vCPUs (AMD EPYC).", "r²SCAN bands of the doped cell in VASP (64 atoms): 1,936 s on 32 vCPUs (Intel Xeon).", "r²SCAN bands of the undoped cell in VASP (64 atoms): 916 s on 32 vCPUs (Intel Xeon).", "TASK bands of the doped cell in VASP (64 atoms): 4,609 s on 32 vCPUs (Intel Xeon).", "TASK bands of the undoped cell in VASP (64 atoms): 872 s on 32 vCPUs (AMD EPYC).", "LAK bands of the doped cell in VASP (64 atoms): 1,793 s on 32 vCPUs (AMD EPYC).", "LAK bands of the undoped cell in VASP (64 atoms): 1,068 s on 32 vCPUs (AMD EPYC)."]}